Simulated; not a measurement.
{"formula": "YSc3Au2", "space_group": "Pmc2_1", "property": "orbital make-up of the electronic states", "method": {"name": "r²SCAN, with Löwdin's projections of the states", "program": "our DFT code", "known_error": "In our tests on 61 crystals, our DFT code and VASP agreed within 0.05 eV on a centre and 1 point on a share nine times in ten, but another choice of orbitals often changes a share by 10 to 60% of itself, and typically moves a centre by 0.1 eV, or by 0.3 for an early metal's d and 0.7 for a metal's p."}, "notes": ["Our DFT code projects the states on free atoms' orbitals, made orthogonal by Löwdin's method, and our own script averages over energy, so counts and shares are approximate.", "A shell's centre is the mean energy of the middle 80% of its filled states, over all its element's atoms, and its marks are the means around their 10% and 90% points. Its count includes its share of the bonds, so a formally empty shell has one too.", "Energies are from the Fermi level, and states are counted down to −12 eV, or −17 for Y 4d and Sc 3d. A shell may have gaps between its marks, so its centre is a mean and needn't be a level. Weight in a distant band can pull a mark far out, and the centre too.", "Densities of states are of both spins, and are converged to about 5%, except beside narrow peaks and in dips. Those at the Fermi level are averaged over about 0.1 eV, so beside a steep edge they take in its tail.", "The rest of the states lies in shells that aren't named, such as most elements' outer s, or in no orbital, as between the atoms. Most metals' empty p shells aren't projected on, so their neighbours' counts and shares take in part of that weight.", "The d shells of Y and Sc are wide enough to take in part of the neighbours' states, so their weight in the filled states and at the Fermi level can be too high.", "These states are calculated without spin–orbit coupling, which would split Au 5d."], "values": {"filled_shells": {"Y 4d": {"electrons_per_atom": 2.2, "centre_eV": -1.79, "lower_mark_eV": -5.3, "upper_mark_eV": -0.2}, "Sc 3d": {"electrons_per_atom": 1.9, "centre_eV": -1.54, "lower_mark_eV": -5.2, "upper_mark_eV": -0.2}, "Au 5d": {"electrons_per_atom": 9.5, "centre_eV": -5.28, "lower_mark_eV": -5.6, "upper_mark_eV": -5.0}}, "states_at_the_fermi_level_per_eV_per_atom": 0.64, "mean_states_per_eV_per_atom_in_ranges_from_the_fermi_level": {"−1.5 to 0 eV": 0.76, "−0.3 to 0 eV": 0.86, "0 to 0.3 eV": 0.73, "0 to 1.5 eV": 1.17}, "shares_at_the_fermi_level_percent": {"Sc 3d": 53, "Y 4d": 22, "Au 5d": 3, "the rest": 22}, "states_at_the_fermi_level_per_eV_per_atom_of_its_element": {"Y 4d": 0.84, "Sc 3d": 0.68, "Au 5d": 0.052}}, "structure": {"cell": {"a": 4.71, "b": 8.415, "c": 6.825}, "sites": [["Y", "2a", 0, 0.0701, 0], ["Sc", "2a", 0, 0.3338, 0.3684], ["Sc", "2b", 0.5, 0.1794, 0.6642], ["Sc", "2b", 0.5, 0.4316, 0.0353], ["Au", "2a", 0, 0.3538, 0.7632], ["Au", "2b", 0.5, 0.1542, 0.267]], "relaxed_in": "r²SCAN", "starting_structure": "a calculated one from the Alexandria database"}, "ground_state": {"method": "r²SCAN", "program": "our DFT code", "energy_above_hull_meV_per_atom": 12, "magnetic_order": "none"}, "notes_on_the_results": {"notes": ["Within 1.5 eV of the Fermi level the density of states, per eV and atom and averaged over about 0.1 eV, is highest (2.29) at +0.95 eV. Within 1.5 eV of the Fermi level it is lowest (0.27) at +0.50 eV."]}, "run_times": {"this_property": ["Our DFT code, r²SCAN single point with density of states (12 atoms, 200 k-points, 1,120-point k-mesh for the density of states): 77 s on 16 vCPUs (AMD EPYC)."]}}